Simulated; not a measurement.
{"formula": "NbCoAs", "space_group": "Pnma", "property": "phonon-limited electrical resistivity", "method": {"name": "An attempt at harmonic phonons and their coupling to the electrons by linear response in r²SCAN, without spin–orbit coupling, and then at the Boltzmann equation, whose result our own script scales to the converged plasma energy", "program": "dft", "known_error": "In our tests it gave 0.35 to 1.6 times the measured resistivities of 37 compounds, and typically 0.85 times."}, "notes": ["Spin fluctuations are left out, and if they are strong here they would add to the resistivity.", "The remaining notes are on the crystal's structure and ground state.", "r²SCAN puts the magnetic metals Cr, Fe and Co too low in energy beside many of their compounds, so one that has been made can seem unstable, most of all where that element is among its competing phases.", "r²SCAN can give a metal moments that are too large, or that the real one lacks, and can choose the wrong order."], "caution": "Some of these results are doubtful; see the notes after them.", "values": {"resistivity_300K_microohm_cm": null}, "structure": {"cell": {"a": 6.302, "b": 3.715, "c": 7.139}, "sites": [["Nb", "4c", 0.02, 0.25, 0.1712], ["Co", "4c", 0.1462, 0.25, 0.5659], ["As", "4c", 0.28, 0.25, 0.8793]], "relaxed_in": "r²SCAN", "starting_structure": "a calculated one from the Materials Project"}, "ground_state": {"method": "r²SCAN", "program": "dft", "energy_above_hull_meV_per_atom": 32, "magnetic_order": "ferromagnetic"}, "notes_on_the_results": {"notes": ["No value is given. The ground state has moments, which a run in PBEsol didn't keep, and this calculation is of the crystal without them.", "The run's numbers follow all the same. They may be far off.", "The DFT code relaxed the crystal again in r²SCAN, where its volume is 0.7% smaller. Linear response gave its harmonic phonons and their coupling to the electrons, on a mesh that stands for a supercell 11 Å wide. The electrons' smearing of 0.4 eV, with which the phonons were calculated, can hide a weak charge-density wave. For the sums over the Fermi surface, the phonons and their coupling were interpolated onto a much denser mesh.", "By the Boltzmann equation, phonons give a perfect crystal 131 μΩ cm at 300 K, as the inverse of its mean conductivity. It is 135 along a, 144 along b and 117 along c.", "Carriers, in r²SCAN: a plasma energy of 2.52 eV, 0.75 states per eV per atom at the Fermi level, and a root mean square speed of 0.21 × 10⁶ m/s. The plasma energy is a root mean square over directions. It is 2.47 along a, 2.41 along b and 2.66 along c.", "Scattering: λ = 0.72, and λ_tr = 0.74 with each collision counted by how much it turns the current. Half of λ_tr comes from phonons under 15.1 meV. The lifetime, by Drude's formula, is 5.90 fs.", "In μΩ cm, the resistivity is 1207 λ_tr over the square of the plasma energy in eV, times 0.96 for how fully 300 K excites the phonons, and times 0.97 for the rest: the current favours the states that scatter least, and the bands change within kT of the Fermi level. With only the temperature and the phonons' excitation changed, as in Ziman's formula, it rises by 0.359% per K at 300 K, and falls to 21.9 μΩ cm at 77 K, where that formula errs high. Half of the resistivity at 77 K comes from phonons under 12.5 meV.", "The mean free path, weighted by the current, is 1.60 nm. That is so short that a real crystal's resistivity would begin to saturate, below this value. A square wire 8 nm wide along c, the best of three directions at right angles, would have 135 μΩ cm, if its walls scatter every electron diffusely. Wires in other directions may differ: in our two tests on cubic metals, they gave up to 7% more in NiAl, and about twice as much in ReO₃.", "By Drude's formula, the resistivity is scaled from the plasma energy on the Fermi surface's mesh to the converged one. The mean free path isn't scaled, and its change with the mesh isn't given. With an eighth of the points on the mesh for the Fermi surface, the resistivity comes out within 1%, and the wire's differs by under 1%. The full mesh's density of states is within 3% of the converged one. The phonons' own mesh wasn't refined. At q = (0, 0, 0.5), q = (0, 0.5, 0), q = (0, 0.5, 0.5), q = (0.5, 0, 0.5), q = (0.5, 0.5, 0) and q = (0.5, 0.5, 0.5) in the reciprocal axes of the cell that is given, where a distortion would double the primitive cell, the phonons are merely interpolated, so an instability there could be missed."]}, "run_times": {"this_property": ["r²SCAN single point, 2 runs (12 atoms): 12 s (48 k-points) and 39 s (540 k-points) on 4 vCPUs (Intel Xeon).", "r²SCAN relaxation (12 atoms, 224 k-points, 6 steps): 14 s on 16 vCPUs (Intel Xeon).", "r²SCAN DFPT electron–phonon coupling with its ground state, Boltzmann resistivity and Eliashberg equations (12 atoms, 324 k-points, 12-point q-mesh, 6,144-point fine k- and q-mesh): 74 min on 60 vCPUs (Intel Xeon).", "Together these used 74 vCPU-hours."]}}